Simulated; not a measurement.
{"formula": "Zr2TiNi3PdAs4", "space_group": "Pm", "property": "electric field gradients and quadrupole couplings", "method": {"name": "r²SCAN", "program": "our DFT code", "known_error": "In our tests on 74 crystals, 83 quadrupole couplings of various elements lay typically 10% from the measured ones, and within 25% four times in five, though small ones can be far off."}, "notes": ["The gradients are for atoms at rest. Vzz is the tensor's principal value of largest size. A coupling is the size of eQVzz/h, for the isotope's tabulated quadrupole moment Q (Stone, IAEA, INDC(NDS)-0833, 2021). A site's number counts its element's sites in the structure's order."], "caution": "Some of these results are doubtful; see the notes after them.", "values": {"sites": {"Zr1": {"Vzz_1e21_V_per_m2": -3.88, "asymmetry": 0.41, "isotope": "91Zr", "quadrupole_coupling_size_MHz": 16.5, "highest_NQR_line_MHz": 4.81}, "Zr2": {"Vzz_1e21_V_per_m2": 5.32, "asymmetry": 0.88, "isotope": "91Zr", "quadrupole_coupling_size_MHz": 22.6, "highest_NQR_line_MHz": 6.11}, "Ti": {"Vzz_1e21_V_per_m2": -2.2, "asymmetry": 0.1, "isotope": "49Ti", "quadrupole_coupling_size_MHz": 13.1, "highest_NQR_line_MHz": 2.81}, "Ni1": {"Vzz_1e21_V_per_m2": -0.76, "asymmetry": 0.5, "isotope": "61Ni", "quadrupole_coupling_size_MHz": 3.0, "highest_NQR_line_MHz": 1.56}, "Ni2": {"Vzz_1e21_V_per_m2": 1.39, "asymmetry": 0.9, "isotope": "61Ni", "quadrupole_coupling_size_MHz": 5.45, "highest_NQR_line_MHz": 3.07}, "Ni3": {"Vzz_1e21_V_per_m2": 3.5, "asymmetry": 0.3, "isotope": "61Ni", "quadrupole_coupling_size_MHz": 13.7, "highest_NQR_line_MHz": 6.95}, "Pd": {"Vzz_1e21_V_per_m2": null}, "As1": {"Vzz_1e21_V_per_m2": -14.9, "asymmetry": 0.55, "Vzz_axis": "towards a neighbouring Zr", "isotope": "75As", "quadrupole_coupling_size_MHz": 112, "highest_NQR_line_MHz": 58.6}, "As2": {"Vzz_1e21_V_per_m2": -5.07, "asymmetry": 0.79, "Vzz_axis": "along b", "isotope": "75As", "quadrupole_coupling_size_MHz": 38.1, "highest_NQR_line_MHz": 21.0}, "As3": {"Vzz_1e21_V_per_m2": 5.29, "asymmetry": 0.72, "Vzz_axis": "at 33° to its shortest bond (to Ni)", "isotope": "75As", "quadrupole_coupling_size_MHz": 39.8, "highest_NQR_line_MHz": 21.6}, "As4": {"Vzz_1e21_V_per_m2": 11.2, "asymmetry": 0.12, "Vzz_axis": "towards a neighbouring Pd", "isotope": "75As", "quadrupole_coupling_size_MHz": 84.0, "highest_NQR_line_MHz": 42.1}}}, "structure": {"cell": {"a": 6.428, "b": 3.822, "c": 7.218, "beta": 91.39}, "sites": [["Zr", "1a", 0, 0, 0], ["Zr", "1b", 0.4544, 0.5, 0.5201], ["Ti", "1a", 0.5111, 0, 0.1437], ["Ni", "1a", 0.1302, 0, 0.3796], ["Ni", "1a", 0.592, 0, 0.7782], ["Ni", "1b", 0.34, 0.5, 0.8876], ["Pd", "1b", 0.8348, 0.5, 0.2732], ["As", "1a", 0.2168, 0, 0.6998], ["As", "1a", 0.7474, 0, 0.4732], ["As", "1b", 0.2323, 0.5, 0.1983], ["As", "1b", 0.7088, 0.5, 0.9326]], "relaxed_in": "r²SCAN", "starting_structure": "a calculated one from the Open Quantum Materials Database"}, "ground_state": {"method": "r²SCAN", "program": "our DFT code", "energy_above_hull_meV_per_atom": 42, "magnetic_order": "none"}, "repeats": [{"of": "a calculation of field gradients", "report": ["Where the record gives no value, any figure that this repeat has for it isn't a value either.", "Electric field gradients at As, by VASP in r²SCAN, for the crystal at rest. Vzz is the tensor's principal value of largest size, in 10²¹ V/m², and η its asymmetry. C_Q is the size of eQVzz/h, for ⁷⁵As, which has spin 3/2 and Q = +311 mb. Every atom is held where it was in our DFT code's calculation of the field gradients.", "As1: Vzz = −14.5 towards a neighbouring Zr and η = 0.54, so ⁷⁵As has C_Q = 109 MHz and its NQR line at 57.2 MHz.", "As2: Vzz = −5.14 along b and η = 0.76, so ⁷⁵As has C_Q = 38.7 MHz and its NQR line at 21.1 MHz.", "As3: Vzz = +5.15 at 33° to its shortest bond (to Ni) and η = 0.75, so ⁷⁵As has C_Q = 38.7 MHz and its NQR line at 21.1 MHz.", "As4: Vzz = +10.8 towards a neighbouring Pd and η = 0.10, so ⁷⁵As has C_Q = 81.3 MHz and its NQR line at 40.7 MHz.", "Of these sites As1 counts, since its gradient is the largest.", "Vzz at other sites: Zr1 −3.91, Zr2 +5.14 (with η = 0.91, so of unsure sign), Ti −2.22, Ni1 −1.08, Ni2 +1.09, Ni3 +3.07, Pd +3.15. Vzz at Pd is unsure, since it's what is left of large parts that cancel, on which our codes have disagreed.", "In our tests in r²SCAN, gradients of over 10²¹ V/m² differed between the two codes by 2.5% in the median, and by 14% or more at one site in ten.", "The number of sites follows from the structure, which the repeat holds, so it isn't checked."]}], "notes_on_the_results": {"notes": ["In 10²¹ V/m², Vzz comes out as +2.74 (asymmetry 0.12) at Pd. That isn't given as a value, since it's what is left of large parts that cancel, on which our codes have disagreed.", "By Löwdin's projections, As1's p orbital along the axis of Vzz holds 1.37 electrons, and the two across it 1.25 each on average; As3's p orbital along the axis of Vzz holds 1.31 electrons, and the two across it 1.33 each on average; As4's p orbital along the axis of Vzz holds 1.24 electrons, and the two across it 1.34 each on average. These counts move charge from anions to cations, so they compare only between sites with like neighbours, and to about 0.03 electron. In our tests an imbalance of under 0.2 electron followed the gradient poorly.", "The gradient at Ni1, Ni2 and Ni3 is less sure than the known error says. In our repeats of gradients over 0.3 × 10²¹ V/m² that passed our other checks, our DFT code's and VASP's sizes differed by over a quarter at 17 of 48 sites of Ni and 12 of 44 of Ir, against 4% of all others.", "At Zr1, Zr2, Ti, Ni1, Ni2 and Ni3, a coarser mesh of k-points may change the gradient by up to a quarter, or by 0.04 × 10²¹ V/m² where it is small.", "Where the asymmetry is near 1, Vzz's sign and axis say little."]}, "run_times": {"this_property": ["Our DFT code, r²SCAN single point with electric field gradients, 2 runs (11 atoms): 26 s (504 k-points) and 48 s (1,092 k-points) on 16 vCPUs (AMD EPYC).", "Our DFT code, r²SCAN single point (11 atoms, 504 k-points): 23 s on 16 vCPUs (AMD EPYC).", "Together these used 26 vCPU-minutes."]}}